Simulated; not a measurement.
{"formula": "Li3TiF6", "space_group": "C2/c", "property": "band gap", "method": {"name": "HSE06, without phonons or spin–orbit coupling", "program": "dft", "known_error": "In our tests on 44 magnetic insulators of 3d metals, HSE06 missed the measured gap, mostly an edge of absorption, by 0.7 eV on average, and was usually too wide."}, "notes": ["Excitations within a partly filled d shell can absorb light far below this gap.", "Coordinates of k are in the reciprocal axes of the conventional cell.", "The remaining notes are on the crystal's structure and ground state.", "r²SCAN+U can choose the wrong magnetic order, or give one to a crystal that really has none.", "A U can give moments to a compound with one d electron that really has none, as it does the metal SrVO₃, and VO₂, whose ions really pair."], "caution": "The crystal's structure or ground state is in some doubt; see the notes after the results.", "values": {"band_gap_eV": 3.45, "gap_type": "direct", "valence_top_at": "zone-boundary point k = (1, 0, 0)", "conduction_bottom_at": "zone-boundary point k = (1, 0, 0)", "least_direct_gap_eV": 3.45, "sizes_of_the_largest_moments_within_atomic_spheres_μB": {"Ti": 0.71}}, "structure": {"cell": {"a": 14.284, "b": 8.779, "c": 10.047, "beta": 97.86}, "sites": [["Li", "4e", 0, 0.1929, 0.25], ["Li", "8f", 0.0154, 0.3477, 0.5159], ["Li", "8f", 0.1414, 0.1555, 0.7815], ["Li", "8f", 0.1701, 0.3031, 0.0454], ["Li", "8f", 0.203, 0.1432, 0.428], ["Ti", "4a", 0, 0, 0], ["Ti", "8f", 0.1596, 0.4978, 0.2882], ["F", "8f", 0.0748, 0.1694, 0.4289], ["F", "8f", 0.075, 0.0005, 0.1729], ["F", "8f", 0.0772, 0.1713, 0.9385], ["F", "8f", 0.0801, 0.4897, 0.9366], ["F", "8f", 0.0857, 0.3346, 0.181], ["F", "8f", 0.0959, 0.3403, 0.6846], ["F", "8f", 0.2316, 0.3299, 0.8839], ["F", "8f", 0.2393, 0.3446, 0.3901], ["F", "8f", 0.2497, 0.0249, 0.8501]], "relaxed_in": "r²SCAN+U (U = 1.4 eV on Ti)", "starting_structure": "a calculated one from the Materials Project"}, "ground_state": {"method": "r²SCAN+U", "program": "dft", "energy_above_hull_meV_per_atom": 2, "band_gap_eV": 2.14, "magnetic_order": "ferromagnetic", "kind_of_order_is_decided_in_this_method": false}, "notes_on_the_results": {"notes": ["Both edges belong to the majority spin.", "The conduction bands are as low at Γ, to within 0.01 eV.", "The remaining notes are on the crystal's structure and ground state.", "The magnetic order is undecided, since the lowest states are too close to rank with confidence."]}, "run_times": {"this_property": ["HSE06 single point with band energies (60 atoms, 16 k-points, bands at 3 k-points, spin-polarised): 1.8 min on 32 vCPUs (AMD EPYC)."]}}